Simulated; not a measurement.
{"formula": "CuAlCr4Te8", "space_group": "F-43m", "property": "refractive index and optical absorption", "method": {"name": "r²SCAN+rVV10 by independent particles, moved to HSE06's gap, without excitons, local fields, phonons or spin–orbit coupling", "program": "dft", "known_error": "In our test on PbTe, whose gap spin–orbit coupling nearly closes, this method falsely made it a solar cell of 28% efficiency."}, "notes": ["In a magnet one shift for all transitions is crude, and those within an ion's own shell, which colour many such crystals, are missing. Its magnetic order, with its orbitals, has less symmetry than the given structure, and so adds to any difference between polarisations. Domains, or warmth, would average that part out. If p, d or f levels of Te form a band edge, spin–orbit coupling mixes them, which can brighten a weak or forbidden transition, though not one that parity forbids, and can shrink the spread between polarisations.", "Spin–orbit coupling, which is left out, may change the gap and this spectrum.", "HSE06 can open a false gap in a magnetic chalcogenide, pnictide or intermetallic compound of V, Cr, Fe, Co or Ni that is really a metal, or make a real gap far too wide: in one of our tests three times the measured one.", "The onsets share the error of HSE06's gap. In our tests on 44 magnetic insulators of 3d metals, HSE06 missed the measured gap, mostly an edge of absorption, by 0.7 eV on average, and was usually too wide.", "The remaining notes are on the crystal's structure and ground state.", "The ground state's band edges weren't searched for again with spin–orbit coupling, so its gap with that may be too wide. The ground state's two gaps alone don't show whether spin–orbit coupling has inverted the bands.", "Without a U, the gap in r²SCAN+rVV10 of a compound with moments on an open d shell can be several times too narrow.", "With spin–orbit coupling a gap in r²SCAN+rVV10 is usually too narrow, unless the bands are inverted, so it needn't be nearer the real one than the gap without.", "r²SCAN+rVV10 can choose the wrong magnetic order, or give one to a crystal that really has none."], "caution": "Some of these results are doubtful; see the notes after them.", "structure": {"cell": {"a": 11.305}, "sites": [["Cu", "4a", 0, 0, 0], ["Al", "4c", 0.25, 0.25, 0.25], ["Cr", "16e", 0.6285, 0.6285, 0.6285], ["Te", "16e", 0.384, 0.384, 0.384], ["Te", "16e", 0.8679, 0.8679, 0.8679]], "relaxed_in": "r²SCAN+rVV10", "starting_structure": "a calculated one, made by putting other elements into a structure from the Materials Project or the Crystallography Open Database and relaxing it with the learned potential PET-OMat"}, "values": {"refractive_index_at_long_wavelengths": 3.6, "electronic_permittivity": 13.0, "refractive_index_at_589_nm": 3.86, "abbe_number": null, "onset_of_direct_absorption_at_1_per_μm_eV": 1.11, "onset_above_band_gap_eV": 0.39, "onset_of_direct_absorption_at_10_per_μm_eV": 1.57, "direct_absorption_at_589_nm_per_μm": 35, "efficiency_of_an_ideal_solar_cell_0.5_μm_thick_by_direct_absorption_percent": 18.8}, "ground_state": {"method": "r²SCAN+rVV10", "program": "dft", "energy_above_hull_meV_per_atom": 0, "magnetic_order": "antiferromagnetic", "kind_of_order_is_decided_in_this_method": false}, "notes_on_the_results": {"notes": ["Spin–orbit coupling takes much of r²SCAN+rVV10's gap, so this spectrum, which lacks it, may be far from the real one.", "Every transition is moved up by 0.33 eV, which makes the least direct gap 0.85 eV, as in HSE06. The band gap in HSE06 is 0.72 eV, and without phonons nothing is absorbed between the two.", "The transition across r²SCAN+rVV10's least direct gap is weak: its Kane energy 2|p|²/m is 0.57 eV, as a mean over polarisations. That is summed over the 3 transitions within about 0.03 eV of the lowest. The first transition at that point whose mean Kane energy is 1 eV or more lies 1.04 eV higher.", "Some polarisation reaches 1 per μm at 0.91 eV, and at 1.17 eV all of them do, a spread of 0.26 eV.", "Up to 8 eV, the mean ε₂, smoothed, has a peak of 12 at 2.3 eV.", "Light of 589 nm lies above the direct gap, so the index there is the real part of a complex one, which we haven't tested and which can change fast with the wavelength. The mean index doesn't rise from 656 nm to 486, where it is 4.02 and 3.42, so it has no Abbe number.", "Sunlight (AM1.5G) offers 59.7 mA/cm² above the band gap of 0.72 eV, of which a film 500 nm thick on a mirror, with no reflection at its front, absorbs 46.9 by direct transitions. With only the radiative loss of a perfect absorber with that gap, a film's efficiency would be 18.8%.", "The order of its spins splits polarisations that the given structure makes alike, so the spread of the onsets is unsure, and the birefringence may owe something to that order.", "The remaining notes are on the crystal's structure and ground state.", "The magnetic order is undecided, since the lowest states are too close to rank with confidence.", "The gap depends on the order: in r²SCAN+rVV10 and on the same k-points, another state, with a net moment of 12.0 μB per formula unit, has no gap."]}, "run_times": {"this_property": ["HSE06 single point with band energies (28 atoms, 18 k-points, bands at 4 k-points, spin-polarised): 1.9 min on 32 vCPUs (AMD EPYC).", "PBEsol+U single point, 6 runs (28 atoms, 4 k-points, spin-polarised): 14 to 32 s each on 4 vCPUs, summing to 2.2 min.", "PBEsol+U search for the lowest filling of the orbitals (28 atoms, 4 k-points, spin-polarised, light settings): 10 s on one H100 GPU.", "HSE06 single point with band energies (28 atoms, 18 k-points, bands at 4 k-points, spin-polarised): 13 min on 32 vCPUs (Intel Xeon).", "r²SCAN+rVV10 single point with independent-particle optics, 2 runs (28 atoms, 216 k-points, spin-polarised): 4.0 min (1 k-point for the optics, 82 empty bands) and 87 min (170 empty bands) on 16 vCPUs (AMD EPYC).", "Together these used 32 vCPU-hours and 10 s of an H100."]}}